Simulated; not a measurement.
{"formula": "CaRu2O6", "space_group": "P-31m", "property": "orbital make-up of the electronic states", "method": {"name": "r²SCAN, with Löwdin's projections of the states", "program": "our DFT code", "known_error": "In our tests on 61 crystals, our DFT code and VASP agreed within 0.05 eV on a centre and 1 point on a share nine times in ten, but another choice of orbitals often changes a share by 10 to 60% of itself, and typically moves a centre by 0.1 eV, or by 0.3 for an early metal's d and 0.7 for a metal's p."}, "notes": ["Our DFT code projects the states on free atoms' orbitals, made orthogonal by Löwdin's method, and our own script averages over energy, so counts and shares are approximate.", "A shell's centre is the mean energy of the middle 80% of its filled states, over all its element's atoms, and its marks are the means around their 10% and 90% points. Its count includes its share of the bonds, so a formally empty shell has one too.", "What a shell has below the lowest energy that is counted, as in the 2s bands of N, O and F, is left out, so its count can be short.", "Energies are from the valence-band top, and states are counted down to −12 eV. A shell may have gaps between its marks, so its centre is a mean and needn't be a level. Weight in a distant band can pull a mark far out, and the centre too.", "The shares of the highest filled and the lowest empty state are means over any states that are degenerate with them. Those within 0.3 eV can differ, since a flatter band nearby can outweigh that state.", "The rest of the states lies in shells that aren't named, such as most elements' outer s, or in no orbital, as between the atoms. Most metals' empty p shells aren't projected on, so their neighbours' counts and shares take in part of that weight.", "The empty d shell of Ca is projected on for the shares, and not for the counts.", "The d shell of Ca is wide enough to take in part of the neighbours' states, so its weight in the filled states can be too high.", "The remaining notes are on the crystal's structure and ground state.", "r²SCAN can choose the wrong magnetic order, or give one to a crystal that really has none."], "caution": "The crystal's structure or ground state is in some doubt; see the notes after the results.", "structure": {"cell": {"a": 5.176, "c": 4.905}, "sites": [["Ca", "1a", 0, 0, 0], ["Ru", "2d", "1/3", "2/3", 0.5], ["O", "6k", 0.3714, 0, 0.2868]], "relaxed_in": "r²SCAN", "starting_structure": "a calculated one from the Alexandria database"}, "values": {"filled_shells": {"Ru 4d": {"electrons_per_atom": 5.5, "centre_eV": -4.25, "lower_mark_eV": -6.6, "upper_mark_eV": -0.5}, "O 2p": {"electrons_per_atom": 4.9, "centre_eV": -3.41, "lower_mark_eV": -6.2, "upper_mark_eV": -1.1}}, "shares_within_0.3_eV_of_the_valence_band_top_percent": {"O 2p": 58, "Ru 4d": 39, "Ca 3d": 1, "the rest": 2}, "shares_within_0.3_eV_of_the_conduction_band_bottom_percent": {"Ru 4d": 63, "O 2p": 31, "Ca 3d": 2, "the rest": 3}, "shares_of_the_highest_filled_state_percent": {"O 2p": 63, "Ru 4d": 35, "Ca 3d": 1, "the rest": 2}, "shares_of_the_lowest_empty_state_percent": {"Ru 4d": 67, "O 2p": 24, "Ca 3d": 5, "the rest": 4}}, "ground_state": {"method": "r²SCAN", "program": "our DFT code", "energy_above_hull_meV_per_atom": 0, "magnetic_order": "antiferromagnetic"}, "notes_on_the_results": {"notes": ["The remaining notes are on the crystal's structure and ground state.", "Without a U, the gap in r²SCAN of a compound with moments on an open d shell can be several times too narrow.", "The ground state leaves out spin–orbit coupling, which is strong on Ru, and can change or remove the moments, and with them the order and any gap."]}, "run_times": {"this_property": ["Our DFT code, r²SCAN single point with density of states, 2 runs (18 atoms, 108 k-points, 1,014-point k-mesh for the density of states, spin-polarised): 21 to 24 s each on 16 vCPUs.", "Of these, the runs added for the analysis of the shells used 6.4 vCPU-minutes.", "Of these, the runs added for the analysis of the band edges used 5.6 vCPU-minutes."]}}